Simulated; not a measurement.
{"property": "core-level binding energies and their shifts (XPS)", "surface": "θ-TaN(0001), with a full layer of NH in the places of the next N", "species": "What this step leaves on the surface.", "step": "First ligand exchange, on θ-TaN(0001), with a full layer of NH in the places of the next N: SiMe₃(NMe₂) binds at N–H and loses NMe₂ as HNMe₂", "equation": "N–H* + SiMe₃(NMe₂) → N–SiMe₃* + HNMe₂", "notation": "A star marks what is bound to the surface. Me is methyl and NMe₂ is dimethylamido.", "molecules": ["SiMe₃(NMe₂), (dimethylamino)trimethylsilane (DMATMS)", "HNMe₂, dimethylamine"], "structure_from": "r²SCAN+rVV10 in our DFT code relaxed it, after a search with a learned potential. Nothing here shows that the step occurs, and the product may have lower forms.", "series": ["Core levels after a step on several surfaces: SiMe₃(NMe₂) binds at X–H and loses NMe₂ as HNMe₂, changing the surface"], "slab": "The slab was cut from the bulk crystal, with 7 atomic layers, and Ta outermost on both sides. The lowest 3 are held at the bulk's places. Here its cell has 48 Ta, 48 N, 20 H, Si and 3 C in all, on 0.89 nm², which makes 1.12 of the added species per nm². θ-TaN has the structure of WC, and isn't the usual hexagonal phase, ε. Barrier films are mostly cubic or amorphous. The full, ordered layer is an idealised ending.", "definition": "A binding energy is the energy that takes one electron out of that atom's core shell, with the other electrons relaxed and the nuclei held, as in the main line of an X-ray photoelectron spectrum (XPS). It counts from the Fermi level. For a shift from a gas, the clean face's work function is added. A shift is this line less the other, so that a positive one is a higher binding energy. Its initial-state part is the change in the depth of the shell's Kohn–Sham level without a hole, and its final-state part is the rest, which is negative where the hole is better screened. Satellites, multiplets and vibrations are left out.", "method": "Plane-wave PAW DFT in VASP 6.6.1, in r²SCAN, RPBE and PBEsol, all on that one structure, with a cutoff of 450 eV, real-space projectors, Gaussian smearing of 0.15 eV, a shifted 3×3 mesh, and the Coulomb kernel cut off across the vacuum. The PAW files are Ta_pv, N_GW, H, Si_GW and C. Each energy is the difference of two self-consistent total energies, with and without the hole (ΔSCF). The hole is spherical and has no spin, and the rest of the core is frozen. The runs have no spin. The electron goes to the Fermi level. Our own classical correction, for a charge and its mirror image with the calculated dipole, takes out the repulsion of the hole's periodic images. Charges are Bader's, from critic2, and count the hole's own. They're only a rough guide to a shift, since a hole makes its atom's basin swell, and the border between two atoms of one element moves easily. So a species' gain of Bader electrons overstates what the hole draws from the slab, most of all where its atom is bonded to the surface. A bond here is a distance within about 0.4 Å of the sum of two covalent radii. For H that is 0.3 Å, so a line's fragment may be named without an H that bridges to the surface.", "scale": "The calculation gives only differences, so each functional is made to match one measured line of each element, which no shift depends on: Si 2p3/2 at 107.1 eV in SiH4 gas (our estimate from the 107.3 eV that Ozaki et al., 2016 give for Si 2p, which we take for the doublet's centre); C 1s at 290.84 eV in CH4 gas (as given by Wang and Chong, 2025); N 1s at 405.52 eV in NH3 gas (as given by Jana and Herbert, 2023); Ta 4f7/2 at 21.6 eV from the Fermi level in tantalum (as given by the X-Ray Data Booklet).", "known_errors": "Our lab check was on faces of metals, clean and with atoms or small molecules. r²SCAN missed 19 measured shifts of the substrate's own top atoms by 0.07 eV on average, or 20% of their mean size (RPBE by 0.06 eV and PBEsol by 0.06 eV), and by 0.1 at most, and had the right sign in 15 of the 15 of 0.2 eV or more. It missed 34 binding energies by 0.20 eV on average, or 0.05% (RPBE by 0.26 eV and PBEsol by 0.27 eV), and by 0.7 at most. In a change of those from one species or surface to another it missed by 0.29 eV, or 23% of the changes' mean size. That met our own marks. It had no case like this one, with such a species on this sort of substrate, so these values' errors may be larger. The scale of Ta is set in a metallic crystal, and carries over to other materials less well. On such scales r²SCAN's binding energies of gases were off from measurements by -0.1 to +0.1 eV for Sn, -1.2 to -0.3 eV for Ti, -1.1 to -0.3 eV for Cr, +0.3 to +0.4 eV for Fe and +0.2 to +0.9 eV for Co (at most 0.3%), and no other element was tested. A distance between such a line and another element's has that error too, and shifts between like compounds should be surer. On the molecules by which we chose the PAW files, r²SCAN's shifts differed on average from those of all-electron PySCF, whose whole core relaxes, by 0.18 eV for Si (7%; 6 molecules; 0.11 eV in the final-state part alone), 0.05 eV for C (1%; 10 molecules; 0.03 eV in the final-state part alone), 0.04 eV for N (1%; 8 molecules; 0.02 eV in the final-state part alone) and 0.19 eV for Ta (6%; 3 molecules; 0.07 eV in the final-state part alone). In tests on Al, Cu or Ru, a line moved by 0.02 eV on average and 0.07 at most with the holes twice as far apart, at the same coverage (6 holes, in PBEsol); by 0.01 eV on average and 0.02 at most with a finer k-mesh (6 holes, in PBEsol); by 0.04 eV on average and 0.14 at most with a cutoff of 600 eV and exact projectors (6 holes, in r²SCAN). At the top of a tall species the holes' distance moved one by 0.11 eV. No thicker slab of a metal was tested. No shift of a surface species from a free molecule was checked against measurements, and such a one also has the error of the face's vacuum level. The lines are for this coverage, and include the field of the species in the other cells. In three PBEsol tests outside metals, a quarter of the coverage moved a line by 0.14 to 0.37 eV, or 14 to 27% of the species' change to the vacuum level. A line also depends on its structure: bonds 0.02 Å shorter moved one molecule's Hf 4f by 0.22 eV.", "doubts_on_the_structure": ["The program warned of the electronic state or energy of the surface after the step (changed order, unconfirmed state)."], "substrate": {"about": "Its own lines are of a hole in a supercell of 128 atoms of the bulk crystal, at the slab's calculated lattice. The scales' crystals have lattices of their own, so even a pure metal's line can differ a little from the one that sets its scale.", "doubt": "The levels in the clean slab's middle lie 0.4 eV higher than the bulk's, from the Fermi level in r²SCAN. So the slab is probably too thin, and its lines and shifts may be off by as much.", "binding_energy_eV": {"Ta 4f7/2": {"r²SCAN": 23.52, "RPBE": 23.37, "PBEsol": 23.3}, "N 1s": {"r²SCAN": 397.9, "RPBE": 398.02, "PBEsol": 398.23}}, "clean_face's_work_function_eV": {"r²SCAN": 2.96, "RPBE": 2.75, "PBEsol": 2.86}, "work_function_with_the_species_in_r²SCAN_eV": 3.4}, "lines": [{"line": "Si 2p3/2", "atom": "Si1", "which_is": "Si in C3H9Si, bonded to 3 C, and to N of the surface", "atoms_like_it_with_itself": 1, "bond_lengths_ang": {"C": [1.89, 1.89, 1.89], "surface N": [1.73]}, "height_over_the_clean_face's_outermost_heavy_atom_ang": 1.9, "doubt": "With a hole in every cell the work function is under 2 eV, so the species probably draws too many electrons. In one such test, putting the holes twice as far apart cut those by 30%, and the line by 0.11 eV.", "binding_energy_eV": {"r²SCAN": 100.41, "RPBE": 100.48, "PBEsol": 100.51}, "shifts": [{"from": "free SiMe3(NMe2)'s Si bonded to N and 3 C", "eV": {"r²SCAN": -2.49, "RPBE": -2.56, "PBEsol": -2.49}, "initial-state_part_in_r²SCAN_eV": -0.55, "final-state_part_in_r²SCAN_eV": -1.94}], "in_r²SCAN": {"bader_charge_without_and_with_the_hole_e": [2.85, 2.18], "species'_gain_of_bader_electrons_with_the_hole": 0.57, "correction_for_the_hole's_images_already_included_eV": -0.11}}, {"line": "C 1s", "atom": "C2", "which_is": "C in C3H9Si, bonded to 3 H and Si", "atoms_like_it_with_itself": 3, "bond_lengths_ang": {"H": [1.09, 1.09, 1.09], "Si": [1.89]}, "height_over_the_clean_face's_outermost_heavy_atom_ang": 2.7, "doubt": "With a hole in every cell the work function is under 2 eV, so the species probably draws too many electrons. In one such test, putting the holes twice as far apart cut those by 30%, and the line by 0.11 eV.", "binding_energy_eV": {"r²SCAN": 284.49, "RPBE": 284.62, "PBEsol": 284.64}, "shifts": [{"from": "free SiMe3(NMe2)'s C bonded to 3 H and Si", "eV": {"r²SCAN": -2.23, "RPBE": -2.29, "PBEsol": -2.24}, "initial-state_part_in_r²SCAN_eV": -0.55, "final-state_part_in_r²SCAN_eV": -1.68}], "in_r²SCAN": {"bader_charge_without_and_with_the_hole_e": [-0.69, -1.37], "species'_gain_of_bader_electrons_with_the_hole": 0.29, "correction_for_the_hole's_images_already_included_eV": -0.17}}, {"line": "N 1s", "atom": "N3", "which_is": "surface N bonded to 3 Ta, and to Si of the species", "atoms_like_it_with_itself": 1, "bond_lengths_ang": {"Ta": [2.14, 2.14, 2.14], "species Si": [1.73]}, "height_over_the_clean_face's_outermost_heavy_atom_ang": 0.1, "binding_energy_eV": {"r²SCAN": 396.03, "RPBE": 396.22, "PBEsol": 396.44}, "shifts": [{"from": "the substrate's own line", "eV": {"r²SCAN": -1.87, "RPBE": -1.8, "PBEsol": -1.79}, "initial-state_part_in_r²SCAN_eV": -1.94, "final-state_part_in_r²SCAN_eV": 0.07}], "in_r²SCAN": {"bader_charge_without_and_with_the_hole_e": [-1.82, -1.49], "correction_for_the_hole's_images_already_included_eV": -0.01}}], "agreement_of_the_functionals": {"shifts_whose_sign_they_agree_on": 3, "shifts_whose_sign_they_disagree_on": 0, "their_mean_span": "0.07 eV, or 3% of the shifts' mean size"}, "clean_face's_top_atoms'_binding_energies_in_r²SCAN_eV": ["N bonded to H and 3 Ta, 0.0 Å deep: 396.30", "N bonded to 6 Ta, 2.7 Å deep: 397.08"], "structure": {"about": "In Å, with z along the outward normal. The atoms with lines are numbered, and the rest of the species and the slab's nearest atoms follow.", "cell_ang": [[10.15, 0.0, 0.0], [-5.075, 8.79, 0.0], [0.0, 0.0, 24.0]], "atoms": ["Si1 0.00 0.00 0.00", "C2 0.20 -1.67 0.87", "N3 0.00 0.00 -1.73", "C 1.35 1.01 0.86", "H 1.13 0.99 1.93", "H 2.35 0.57 0.74", "H 1.40 2.06 0.56", "C -1.55 0.67 0.86", "H -1.41 0.49 1.93", "H -2.48 0.17 0.57", "H -1.67 1.75 0.74", "H 0.29 -1.46 1.94", "H 1.08 -2.24 0.57", "H -0.68 -2.32 0.75", "H -2.67 1.51 -0.88", "H 0.01 -3.05 -0.88", "H 2.66 1.55 -0.88", "Ta -0.84 -1.46 -3.06", "Ta -0.84 1.45 -3.06", "Ta 1.68 0.00 -3.06", "H -2.60 -1.50 -0.84", "H -0.01 3.01 -0.84", "H 2.62 -1.51 -0.84", "N 2.57 1.49 -1.88", "N 0.00 -2.96 -1.88", "N -2.58 1.48 -1.88", "N 0.00 0.00 -4.54", "N -0.01 2.94 -1.85", "N -2.55 -1.48 -1.85", "N 2.57 -1.48 -1.85", "H 5.09 0.05 -0.86", "H -2.51 -4.43 -0.85", "H -2.54 4.40 -0.85", "N 5.09 0.02 -1.87", "N -2.53 -4.41 -1.87", "N -2.53 4.41 -1.87"]}, "run_times": ["the ground state of a slab in VASP, in PBEsol and then RPBE and then r²SCAN (120 atoms): 2,847 s on 16 vCPUs (Intel Xeon).", "a core hole of a slab in VASP, in PBEsol and then RPBE and then r²SCAN, 3 runs (120 atoms): 2,149 to 2,810 s each on 16 vCPUs (AMD EPYC, Intel Xeon)."]}